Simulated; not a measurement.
{"formula": "Ni2IrSn", "space_group": "P4/mmm", "property": "electric field gradients and quadrupole couplings", "method": {"name": "r²SCAN", "program": "our DFT code", "known_error": "These runs use our DFT code's usual PAW data, as the ground state did."}, "notes": ["The gradients are for atoms at rest. Vzz is the tensor's principal value of largest size. A coupling is the size of eQVzz/h, for the isotope's tabulated quadrupole moment Q (Stone, IAEA, INDC(NDS)-0833, 2021).", "Spin–orbit coupling is left out, which can move the gradients at and beside Ir and Sn. In our tests it moved some heavy elements' by next to nothing, and Bi's in Bi₂Se₃ by over half.", "The gradients are those of the magnetic state, whose order, uneven filling of the orbitals or slight distortion can give a site a gradient or an asymmetry that the structure's symmetry forbids. Where it makes a site's atoms differ, the largest is given. An NQR line leaves out the hyperfine field of that order, which would split it.", "The remaining notes are on the crystal's structure and ground state.", "r²SCAN can give a metal moments that are too large, or that the real one lacks, and can choose the wrong order."], "caution": "Some of these results are doubtful; see the notes after them.", "structure": {"cell": {"a": 3.8, "c": 3.796}, "sites": [["Ni", "2e", 0, 0.5, 0.5], ["Ir", "1a", 0, 0, 0], ["Sn", "1c", 0.5, 0.5, 0]], "relaxed_in": "r²SCAN", "starting_structure": "a calculated one from the Alexandria database"}, "values": {"sites": {"Ni": {"Vzz_1e21_V_per_m2": 2.62, "asymmetry": 0.5, "isotope": "61Ni", "quadrupole_coupling_size_MHz": 10.3, "highest_NQR_line_MHz": 5.35}, "Ir": {"Vzz_1e21_V_per_m2": -17.4, "asymmetry": 0.0, "Vzz_axis": "along c", "isotope": "191Ir", "quadrupole_coupling_size_MHz": 343, "highest_NQR_line_MHz": 172}, "Sn": {"Vzz_1e21_V_per_m2": 7.78, "asymmetry": 0.0}}}, "ground_state": {"method": "r²SCAN", "program": "our DFT code", "energy_above_hull_meV_per_atom": 49, "magnetic_order": "ferromagnetic"}, "notes_on_the_results": {"notes": ["By Löwdin's projections in our DFT code, Ir's d orbitals hold 8.21 electrons, and dxy + dx²−y² − (dxz + dyz)/2 − dz² is −0.05, with z along the axis of Vzz. These counts move charge from anions to cations, so they compare only between sites with like neighbours, and to about 0.03 electron. A positive imbalance makes Vzz more positive, but uneven p orbitals, which aren't counted, often outweigh it.", "The gradient at Ir is less sure than the known error says.", "The gradient at Ni is less sure than the known error says. In our repeats of gradients over 0.3 × 10²¹ V/m² that passed our other checks, our DFT code's and VASP's sizes differed by over a quarter at 17 of 48 sites of Ni, against 4% of the sites of most other elements.", "At Ni and Sn, a coarser mesh of k-points may change the gradient by up to a quarter, or by 0.04 × 10²¹ V/m² where it is small."]}, "run_times": {"this_property": ["Our DFT code, r²SCAN single point with electric field gradients (4 atoms, 17,640 k-points, spin-polarised): 73 s on 16 vCPUs (Intel Xeon).", "Our DFT code, r²SCAN single point with electric field gradients on a coarser k-mesh as a check (4 atoms, 6,750 k-points, spin-polarised): 75 s on 4 vCPUs (Intel Xeon).", "Our DFT code, r²SCAN single point (4 atoms, 3,888 k-points, spin-polarised): 85 s on 4 vCPUs (AMD EPYC).", "Together these used 30 vCPU-minutes."]}}